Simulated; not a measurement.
{"formula": "CdSiP2", "space_group": "I-42d", "property": "the gap's shift by zero-point motion and by warming, and its slope", "method": {"name": "the gap with temperature, starting from the crystal as relaxed in r²SCAN", "program": "VASP 6.6.1; our DFT code; the learned potential PET-OMAD; the learned potential PET-MAD", "settings": {"functional": "r2SCAN"}, "run_in": "r²SCAN", "in_general": "Second-order perturbation theory (Allen, Heine and Cardona, non-adiabatic) shifts the ground state's band edges by PBEsol's or r²SCAN's harmonic phonons, corrected for long polar waves. Thermal expansion comes from a learned potential, which relaxes the crystal itself, and its effect from the ground state's method. Anharmonicity, spin–orbit coupling and excitons are omitted. PBE's zero-point shifts mostly lie within 25% of measured ones (Miglio and others, 2020), and slopes are usually too gentle. A run that names no functional takes r²SCAN where the tool allows that for the crystal, and otherwise PBEsol. In our tests on 15 crystals, r²SCAN's zero-point shifts were 40% over measured ones at the median. PBEsol's shifts are ABINIT's or Quantum ESPRESSO 7.5's, with our own pseudopotentials. r²SCAN's are VASP's, from displaced supercells. Our scripts join the sums and work out α, the expansion, supercells' force constants and, outside ABINIT, the longest waves."}, "caution": "Some of these results are doubtful; see the notes after them.", "structure": {"cell": {"a": 5.696, "c": 10.476}, "sites": [["Cd", "4a", 0, 0, 0], ["Si", "4b", 0, 0, 0.5], ["P", "8d", 0.2963, 0.25, 0.125]], "relaxed_in": "r²SCAN", "starting_structure": "a calculated one from the Open Quantum Materials Database"}, "values": {"zero-point_shift_of_the_gap_with_r²SCAN's_phonons_in_meV": null, "shift_of_the_gap_at_300_K_from_the_static_crystal's_with_r²SCAN's_phonons_in_meV": null, "change_of_the_gap_with_temperature_near_300_K_with_r²SCAN's_phonons_in_meV/K": null, "change_of_the_gap_with_temperature_near_300_K_at_a_fixed_lattice_with_r²SCAN's_phonons_in_meV/K": -0.279, "zero-point_shift_of_the_gap_at_a_fixed_lattice_with_r²SCAN's_phonons_in_meV": -65, "shift_of_the_gap_at_300_K_at_a_fixed_lattice_with_r²SCAN's_phonons_in_meV": -119, "band_gap_at_300_K_with_r²SCAN's_phonons_in_eV": null, "Fröhlich_coupling_α_of_the_more_strongly_coupled_carrier_with_r²SCAN's_phonons": 0.2}, "notes_on_the_results": {"notes": ["The gap with temperature, by the non-adiabatic theory of Allen, Heine and Cardona in VASP, with r²SCAN's electrons and harmonic phonons in the ground state's own cell. Between the ground state's band edges this calculation has a gap of 1.61 eV.", "At a fixed lattice, zero-point motion moves the valence edge (at Γ) by +29 meV and the conduction edge (at Γ) by −36, and so the gap by −65. At 300 K these are +46, −73 and −119 meV.", "For comparison, the long-range field of polar phonons alone would bind a hole by 10 meV (α = 0.25, with ⟨√m⟩² = 0.36 electron masses), and an electron by 10 meV (α = 0.25, with ⟨√m⟩² = 0.36 electron masses). That is Fröhlich's αħω, with ε∞ = 9.6, ε₀ = 12.2 and a mean polar phonon of 41 meV. The Born charges and ε∞ are by perturbation theory in our DFT code, with r²SCAN.", "The phonons' mean energy is 33 meV. The atoms' root mean square displacements along one axis at 0 and 300 K are, in pm: Si 4.8 and 8.0; P 4.8 and 8.6; Cd 4.4 and 10.8.", "The thermal expansion is by the quasi-harmonic approximation to first order, in the learned potential PET-OMAD, on a structure that the potential relaxed and DFT didn't. Put on the ground state's own cell, it changes the volume by +0.42% at 0 K and +0.26% at 300 K, by which temperature it has changed a by +0.60% and c by −0.92%. In r²SCAN that moves the gap by −11 and −71 meV, with a slope of −0.226 meV/K near 300 K. A second learned potential, PET-MAD, gives its own expansion, likewise of a structure that it relaxed, by which the gap in r²SCAN moves by +8 and 0 meV, with a slope of −0.021 meV/K. The two potentials differ too much for either to be trusted.", "At a fixed lattice, the gap changes by −0.279 meV/K near 300 K. With the expansion's −11 and −71 meV, its shifts at 0 and 300 K would be −77 and −190 meV, with a slope of −0.505 meV/K, but those totals count as no value.", "The phonons were calculated in one supercell, of 64 atoms and with one wave vector for its electrons, and interpolated to a mesh of 18×18×18, with a correction for longer polar waves. Halving that mesh moves the shifts at 0 and 300 K by 4 and 1 meV, and the slope by 0.02 meV/K. The interpolation has the atoms' dipoles but not their quadrupoles, which overstates the piezoelectric coupling to sound, and can steepen the gap's fall by a few hundredths of a meV/K."]}, "run_times": {"this_calculation": ["Our DFT code, r²SCAN single point, 8 runs (8 atoms): from 5 s (5×5×5 k-mesh) to 20 s (245 k-points) on 4 vCPUs, summing to 80 s.", "Our DFT code, r²SCAN DFPT permittivity and Born charges with their ground state (8 atoms, 5×5×5 k-mesh, 6×6×6 k-mesh for the field's response in a reduced basis): 2.0 min on 16 vCPUs (Intel Xeon).", "The learned potential PET-OMAD, relaxation, and quasi-harmonic phonons in supercells (8-atom unit cell): 2.5 min on 4 vCPUs (AMD EPYC).", "Our DFT code, r²SCAN single point with band energies, 8 runs (8 atoms, 75 k-points): from 6 s (bands at 8 k-points) to 12 s (bands at 37 k-points) on 4 vCPUs, summing to 64 s.", "The learned potential PET-MAD, relaxation, and quasi-harmonic phonons in supercells (8-atom unit cell): 3.4 min on 4 vCPUs (AMD EPYC)."]}}